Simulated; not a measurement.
{"formula": "CaBiFeO5", "space_group": "P2_1/c", "property": "magnetic ground state among collinear orders", "method": {"name": "r²SCAN+U (U = 2.5 eV on Fe)", "program": "dft", "known_error": "On oxides and halides with a U in our tests, it told rightly whether a magnet has a net moment or is an antiferromagnet in 158 of 184, missed measured ordered moments by 0.3 μB on average, and gave an order to 10 of 11 that really have none. Its competing phases and elements may have used one too. Put on one zero, their energies agreed within 0.13 meV per atom in nine of ten, but about one magnetic run in fifty ended in another state."}, "notes": ["The moments are spins alone, and a site's is that within a sphere whose radius is about 0.4 of its atom's shortest bond.", "A label such as O1 counts that element's sites, in the structure's order.", "The values with spin–orbit coupling rest on a further run, with no atom moved and the spins started along c. All the others leave it out.", "In our tests on oxides, the gap in r²SCAN with a U missed measured ones by 0.5 eV on average, and was about as often too wide as too narrow."], "caution": "Some of these results are doubtful; see the notes after them.", "values": {"magnetic_order": "antiferromagnetic", "kind_of_order_is_decided_in_this_method": true, "net_moment_μB_per_formula_unit": 0.0, "site_moments_μB": {"Fe": [3.83, -3.83], "O1": [0.14, -0.14], "O2": [0.14, -0.14], "O4": [0.11, -0.11], "O5": [0.17, -0.17]}, "with_spin_orbit": {"sizes_of_spin_moments_μB": {"Fe": 3.83, "O": {"from": 0.0, "to": 0.17}}}, "without_it_on_the_same_k_points": {"sizes_of_spin_moments_μB": {"Fe": 3.83, "O": {"from": 0.0, "to": 0.17}}}, "list_of_orders": [{"order": "the ground state's order (spins opposed in none of the Fe–Fe pairs at 3.09 Å, none at 4.99 Å and all at 5.04 Å)", "energy_meV_per_magnetic_atom": -6.1}, {"order": "spins opposed in none of the Fe–Fe pairs at 3.09 Å, all at 4.99 Å and all at 5.04 Å", "energy_meV_per_magnetic_atom": -6.0}, {"order": "spins opposed in none of the Fe–Fe pairs at 3.09 Å, none at 4.99 Å and half at 5.04 Å", "energy_meV_per_magnetic_atom": -4.0}, {"order": "spins opposed in none of the Fe–Fe pairs at 3.09 Å, all at 4.99 Å and half at 5.04 Å", "energy_meV_per_magnetic_atom": -3.8}, {"order": "spins opposed in all of the Fe–Fe pairs at 3.09 Å, none at 4.99 Å and half at 5.04 Å", "energy_meV_per_magnetic_atom": -2.2}, {"order": "parallel spins", "energy_meV_per_magnetic_atom": 0}]}, "structure": {"cell": {"a": 5.834, "b": 10.418, "c": 8.444, "beta": 106.97}, "sites": [["Ca", "4e", 0.0298, 0.0985, 0.178], ["Bi", "4e", 0.4855, 0.0986, 0.8436], ["Fe", "4e", 0.3883, 0.6181, 0.0605], ["O", "4e", 0.2284, 0.5207, 0.1863], ["O", "4e", 0.2283, 0.7191, 0.5247], ["O", "4e", 0.2858, 0.0449, 0.0136], ["O", "4e", 0.3341, 0.222, 0.3147], ["O", "4e", 0.3492, 0.5469, 0.8448]], "relaxed_in": "r²SCAN+U (U = 2.5 eV on Fe)", "starting_structure": "a calculated one from the Materials Project"}, "ground_state": {"method": "r²SCAN+U", "program": "dft", "energy_above_hull_meV_per_atom": 91}, "notes_on_the_results": {"notes": ["By their coarse meshes of k-points, the list's energies can be several meV off.", "Spins are parallel out to 4.99 Å, and opposed in all of the Fe–Fe pairs at 5.04 Å and in none at 5.83 Å. The spins form alternating (101) layers, 2.0 Å apart.", "This is the lowest state found from 14 collinear starts. The list's distances and energies, per Fe, are from rougher runs with fewer k-points, on the structure relaxed from parallel spins. With the full k-points, and relaxed only where that promised a gain, this state lies 6.1 meV per Fe below parallel spins. Relaxing this order promised next to no gain, so its structure is the one to which the parallel start relaxed. The list leaves out further states, from −2.4 up."]}}